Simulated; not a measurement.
{"material": "amorphous Si₀.₆Ti₀.₄O₁.₇₁N₀.₁₉ on 4H-SiC", "family": "amorphous insulators on GaN and silicon carbide", "design": {"channel": "4H-SiC", "host": "Si", "guest": "Ti", "share": 0.4, "nitrogen": 0.1}, "what": "one periodic stack of amorphous Si₀.₆Ti₀.₄O₁.₇₁N₀.₁₉ and 4H-SiC(0001), with two interfaces", "formula": "Ti14C120H24N8O70Si141", "method": "Quenched from the melt with the learned potential PET-MAD, and partly relaxed in r²SCAN with the channel's inner planes held. The barriers use this stack's line-up, HSE06 edges for the channel, and dielectric-dependent PBE0 edges for the vibrating glass. The channel is two mirrored halves, whose backs are capped with hydrogen and face each other across a gap.", "check_against_measurements": {"summary": "Barriers for holes were compared with 18 photoemission values from three groups, mostly of simple oxides on GaN. A change of insulator within one group's values was 0.63 eV off, against 1.03 eV for predicting no change, but among the metal oxides alone it was hardly better than predicting no change. Barriers for electrons failed the same check (1.6 eV off, no better than no change), and oxynitrides, the interface's own dipole and the other properties are unchecked.", "properties": {"barrier for holes": {"bar": "missed, with an error in a change of 0.63 eV, where 0.5 was allowed and predicting no change gives 1.03", "least_change_taken_as_resolved": "0.65 eV"}}, "failed": {"barrier for electrons": "an error in a change of 1.63 eV, against a bar of 0.50 and 1.60 for predicting no change"}}, "known_limit": "Against 12 measured cases on GaN and SiC, ten of this method's conduction edges were within about 0.8 eV, as often high as low. MgO's was about 3 eV too low, and that of an oxide of Al and Ti 1.5 eV too high. So a change in the barrier for electrons between insulators was no better than predicting none.", "caveats": ["By our own rule, a cell is partly crystallised if its cations' strongest Bragg peak is over half a perfect crystal's. Glassy ones have 0.15 to 0.4 of it, and some lie between.", "The hybrid's gaps of these glasses can miss those of real films by about 2 eV either way. Silica's is 9.9 eV against a measured 8.9 (Afanas'ev and Stesmans, 2000), and MgO's barriers on GaN are 2.3 eV for holes and 0.1 for electrons, against a measured 1.2 and 2.8 (Supardan and colleagues, 2019)."], "against_photoemission": "This very pair wasn't compared. In the check's SiO₂ on 4H-SiC, the insulator's conduction edge over the channel's valence edge is 0.13 eV above one group's measured value, and the barrier for holes is 0.88 eV above one group's measured value. Nitrogen moves the valence edge, and this design may miss by another amount.", "quench_ps": 13.8, "partly_crystallised": false, "strongest_bragg_peak_of_the_cations": 0.217, "barriers_ev": {"electrons": 1.152, "holes": 1.72}, "r2scan_gap_at_one_k_point_ev": 1.248, "largest_force_left_ev_angstrom": 0.079, "structure_from_learned_potential": {"lattice_angstrom": [[9.228, 5.328, 0.0], [-9.228, 5.328, 0.0], [0.0, 0.0, 45.69]], "sites_fractional": [["Si", 0.0073, 0.5005, 0.5991], ["Si", 0.1589, 0.8285, 0.5994], ["Si", 0.9979, 0.9995, 0.5994], ["Si", 0.168, 0.333, 0.5984], ["Si", 0.3399, 0.671, 0.5988], ["Si", 0.3363, 0.1717, 0.6007], ["Si", 0.5023, 0.5016, 0.5993], ["Si", 0.6682, 0.8365, 0.5993], ["Si", 0.5007, 0.003, 0.5994], ["Si", 0.674, 0.343, 0.5999], ["Si", 0.8341, 0.671, 0.5985], ["Si", 0.8407, 0.1735, 0.601], ["C", 0.1714, 0.6683, 0.586], ["C", 0.3314, 0.0004, 0.5877], ["C", 0.1677, 0.1663, 0.5864], ["C", 0.3354, 0.5015, 0.5862], ["C", 0.503, 0.838, 0.585], ["C", 0.5037, 0.3362, 0.586], ["C", 0.6662, 0.6687, 0.5855], ["C", 0.8338, 0.0042, 0.5862], ["C", 0.6701, 0.1713, 0.5879], ["C", 0.8413, 0.5063, 0.586], ["C", 0.9989, 0.8357, 0.5848], ["C", 0.0026, 0.3342, 0.5846], ["Si", 0.1674, 0.6668, 0.5446], ["Si", 0.3327, 1.0, 0.5452], ["Si", 0.1667, 0.1663, 0.5448], ["Si", 0.3336, 0.5003, 0.5445], ["Si", 0.5006, 0.8342, 0.5442], ["Si", 0.5007, 0.3338, 0.5447], ["Si", 0.6664, 0.667, 0.5444], ["Si", 0.8333, 0.001, 0.5448], ["Si", 0.6676, 0.1675, 0.5453], ["Si", 0.8349, 0.5012, 0.5446], ["Si", 0.9997, 0.8337, 0.5441], ["Si", 0.0, 0.3331, 0.5441], ["C", 0.1667, 0.5, 0.531], ["C", 0.3333, 0.8333, 0.531], ["C", 0.1667, 1.0, 0.531], ["C", 0.3333, 0.3333, 0.531], ["C", 0.5, 0.6667, 0.531], ["C", 0.5, 0.1667, 0.531], ["C", 0.6667, 0.5, 0.531], ["C", 0.8333, 0.8333, 0.531], ["C", 0.6667, 1.0, 0.531], ["C", 0.8333, 0.3333, 0.531], ["C", 0.0, 0.6667, 0.531], ["C", 0.0, 0.1667, 0.531], ["Si", 0.1667, 0.5, 0.4896], ["Si", 0.3333, 0.8333, 0.4896], ["Si", 0.1667, 1.0, 0.4896], ["Si", 0.3333, 0.3333, 0.4896], ["Si", 0.5, 0.6667, 0.4896], ["Si", 0.5, 0.1667, 0.4896], ["Si", 0.6667, 0.5, 0.4896], ["Si", 0.8333, 0.8333, 0.4896], ["Si", 0.6667, 1.0, 0.4896], ["Si", 0.8333, 0.3333, 0.4896], ["Si", 0.0, 0.6667, 0.4896], ["Si", 0.0, 0.1667, 0.4896], ["C", 0.1667, 0.6667, 0.4758], ["C", 0.3333, 0.0, 0.4758], ["C", 0.1667, 0.1667, 0.4758], ["C", 0.3333, 0.5, 0.4758], ["C", 0.5, 0.8333, 0.4758], ["C", 0.5, 0.3333, 0.4758], ["C", 0.6667, 0.6667, 0.4758], ["C", 0.8333, 0.0, 0.4758], ["C", 0.6667, 0.1667, 0.4758], ["C", 0.8333, 0.5, 0.4758], ["C", 0.0, 0.8333, 0.4758], ["C", 0.0, 0.3333, 0.4758], ["Si", 0.1667, 0.6667, 0.4345], ["Si", 0.3333, 0.0, 0.4345], ["Si", 0.1667, 0.1667, 0.4345], ["Si", 0.3333, 0.5, 0.4345], ["Si", 0.5, 0.8333, 0.4345], ["Si", 0.5, 0.3333, 0.4345], ["Si", 0.6667, 0.6667, 0.4345], ["Si", 0.8333, 0.0, 0.4345], ["Si", 0.6667, 0.1667, 0.4345], ["Si", 0.8333, 0.5, 0.4345], ["Si", 0.0, 0.8333, 0.4345], ["Si", 0.0, 0.3333, 0.4345], ["C", 1.0, 0.5, 0.4208], ["C", 0.1667, 0.8333, 0.4208], ["C", 0.0, 0.0, 0.4208], ["C", 0.1667, 0.3333, 0.4208], ["C", 0.3333, 0.6667, 0.4208], ["C", 0.3333, 0.1667, 0.4208], ["C", 0.5, 0.5, 0.4208], ["C", 0.6667, 0.8333, 0.4208], ["C", 0.5, 1.0, 0.4208], ["C", 0.6667, 0.3333, 0.4208], ["C", 0.8333, 0.6667, 0.4208], ["C", 0.8333, 0.1667, 0.4208], ["Si", 1.0, 0.5, 0.3794], ["Si", 0.1667, 0.8333, 0.3794], ["Si", 0.0, 0.0, 0.3794], ["Si", 0.1667, 0.3333, 0.3794], ["Si", 0.3333, 0.6667, 0.3794], ["Si", 0.3333, 0.1667, 0.3794], ["Si", 0.5, 0.5, 0.3794], ["Si", 0.6667, 0.8333, 0.3794], ["Si", 0.5, 1.0, 0.3794], ["Si", 0.6667, 0.3333, 0.3794], ["Si", 0.8333, 0.6667, 0.3794], ["Si", 0.8333, 0.1667, 0.3794], ["C", 0.1667, 0.6667, 0.3656], ["C", 0.3333, 0.0, 0.3656], ["C", 0.1667, 0.1667, 0.3656], ["C", 0.3333, 0.5, 0.3656], ["C", 0.5, 0.8333, 0.3656], ["C", 0.5, 0.3333, 0.3656], ["C", 0.6667, 0.6667, 0.3656], ["C", 0.8333, 0.0, 0.3656], ["C", 0.6667, 0.1667, 0.3656], ["C", 0.8333, 0.5, 0.3656], ["C", 0.0, 0.8333, 0.3656], ["C", 0.0, 0.3333, 0.3656], ["H", 0.1667, 0.6667, 0.3421], ["H", 0.3333, 0.0, 0.3421], ["H", 0.1667, 0.1667, 0.3421], ["H", 0.3333, 0.5, 0.3421], ["H", 0.5, 0.8333, 0.3421], ["H", 0.5, 0.3333, 0.3421], ["H", 0.6667, 0.6667, 0.3421], ["H", 0.8333, 0.0, 0.3421], ["H", 0.6667, 0.1667, 0.3421], ["H", 0.8333, 0.5, 0.3421], ["H", 0.0, 0.8333, 0.3421], ["H", 0.0, 0.3333, 0.3421], ["Si", 0.9987, 0.5089, 0.0003], ["Si", 0.1691, 0.8342, 0.0014], ["Si", 0.0041, 0.0, 0.001], ["Si", 0.1662, 0.3419, 0.0017], ["Si", 0.3342, 0.6661, 0.9995], ["Si", 0.3289, 0.171, 0.0006], ["Si", 0.497, 0.5048, 0.9995], ["Si", 0.6688, 0.8443, 0.9973], ["Si", 0.4984, 0.0045, 0.0005], ["Si", 0.6615, 0.3329, 0.9995], ["Si", 0.8252, 0.6718, 0.9993], ["Si", 0.8444, 0.1743, 0.9975], ["C", 0.1691, 0.6682, 0.0143], ["C", 0.3319, 0.0043, 0.0146], ["C", 0.1647, 0.1718, 0.0142], ["C", 0.3336, 0.503, 0.0148], ["C", 0.4998, 0.837, 0.0123], ["C", 0.4981, 0.3374, 0.0135], ["C", 0.6623, 0.6736, 0.0131], ["C", 0.8368, 0.0045, 0.0123], ["C", 0.6719, 0.1697, 0.0124], ["C", 0.8277, 0.5033, 0.0124], ["C", 0.9984, 0.8311, 0.014], ["C", 0.999, 0.3409, 0.0138], ["Si", 0.1675, 0.6666, 0.0554], ["Si", 0.3331, 0.0007, 0.0555], ["Si", 0.1666, 0.1676, 0.0554], ["Si", 0.3336, 0.5006, 0.0555], ["Si", 0.5002, 0.8338, 0.0545], ["Si", 0.4997, 0.3342, 0.055], ["Si", 0.6658, 0.6683, 0.0547], ["Si", 0.8334, 0.0007, 0.0545], ["Si", 0.6684, 0.1674, 0.0545], ["Si", 0.8319, 0.5005, 0.0546], ["Si", 0.9993, 0.8324, 0.0552], ["Si", 0.9992, 0.3344, 0.0551], ["C", 0.1667, 0.5, 0.0688], ["C", 0.3333, 0.8333, 0.0688], ["C", 0.1667, 1.0, 0.0688], ["C", 0.3333, 0.3333, 0.0688], ["C", 0.5, 0.6667, 0.0688], ["C", 0.5, 0.1667, 0.0688], ["C", 0.6667, 0.5, 0.0688], ["C", 0.8333, 0.8333, 0.0688], ["C", 0.6667, 1.0, 0.0688], ["C", 0.8333, 0.3333, 0.0688], ["C", 0.0, 0.6667, 0.0688], ["C", 0.0, 0.1667, 0.0688], ["Si", 0.1667, 0.5, 0.1102], ["Si", 0.3333, 0.8333, 0.1102], ["Si", 0.1667, 1.0, 0.1102], ["Si", 0.3333, 0.3333, 0.1102], ["Si", 0.5, 0.6667, 0.1102], ["Si", 0.5, 0.1667, 0.1102], ["Si", 0.6667, 0.5, 0.1102], ["Si", 0.8333, 0.8333, 0.1102], ["Si", 0.6667, 1.0, 0.1102], ["Si", 0.8333, 0.3333, 0.1102], ["Si", 0.0, 0.6667, 0.1102], ["Si", 0.0, 0.1667, 0.1102], ["C", 0.1667, 0.6667, 0.124], ["C", 0.3333, 0.0, 0.124], ["C", 0.1667, 0.1667, 0.124], ["C", 0.3333, 0.5, 0.124], ["C", 0.5, 0.8333, 0.124], ["C", 0.5, 0.3333, 0.124], ["C", 0.6667, 0.6667, 0.124], ["C", 0.8333, 0.0, 0.124], ["C", 0.6667, 0.1667, 0.124], ["C", 0.8333, 0.5, 0.124], ["C", 0.0, 0.8333, 0.124], ["C", 0.0, 0.3333, 0.124], ["Si", 0.1667, 0.6667, 0.1653], ["Si", 0.3333, 0.0, 0.1653], ["Si", 0.1667, 0.1667, 0.1653], ["Si", 0.3333, 0.5, 0.1653], ["Si", 0.5, 0.8333, 0.1653], ["Si", 0.5, 0.3333, 0.1653], ["Si", 0.6667, 0.6667, 0.1653], ["Si", 0.8333, 0.0, 0.1653], ["Si", 0.6667, 0.1667, 0.1653], ["Si", 0.8333, 0.5, 0.1653], ["Si", 0.0, 0.8333, 0.1653], ["Si", 0.0, 0.3333, 0.1653], ["C", 1.0, 0.5, 0.179], ["C", 0.1667, 0.8333, 0.179], ["C", 0.0, 0.0, 0.179], ["C", 0.1667, 0.3333, 0.179], ["C", 0.3333, 0.6667, 0.179], ["C", 0.3333, 0.1667, 0.179], ["C", 0.5, 0.5, 0.179], ["C", 0.6667, 0.8333, 0.179], ["C", 0.5, 1.0, 0.179], ["C", 0.6667, 0.3333, 0.179], ["C", 0.8333, 0.6667, 0.179], ["C", 0.8333, 0.1667, 0.179], ["Si", 1.0, 0.5, 0.2204], ["Si", 0.1667, 0.8333, 0.2204], ["Si", 0.0, 0.0, 0.2204], ["Si", 0.1667, 0.3333, 0.2204], ["Si", 0.3333, 0.6667, 0.2204], ["Si", 0.3333, 0.1667, 0.2204], ["Si", 0.5, 0.5, 0.2204], ["Si", 0.6667, 0.8333, 0.2204], ["Si", 0.5, 1.0, 0.2204], ["Si", 0.6667, 0.3333, 0.2204], ["Si", 0.8333, 0.6667, 0.2204], ["Si", 0.8333, 0.1667, 0.2204], ["C", 0.1667, 0.6667, 0.2342], ["C", 0.3333, 0.0, 0.2342], ["C", 0.1667, 0.1667, 0.2342], ["C", 0.3333, 0.5, 0.2342], ["C", 0.5, 0.8333, 0.2342], ["C", 0.5, 0.3333, 0.2342], ["C", 0.6667, 0.6667, 0.2342], ["C", 0.8333, 0.0, 0.2342], ["C", 0.6667, 0.1667, 0.2342], ["C", 0.8333, 0.5, 0.2342], ["C", 0.0, 0.8333, 0.2342], ["C", 0.0, 0.3333, 0.2342], ["H", 0.1667, 0.6667, 0.2577], ["H", 0.3333, 0.0, 0.2577], ["H", 0.1667, 0.1667, 0.2577], ["H", 0.3333, 0.5, 0.2577], ["H", 0.5, 0.8333, 0.2577], ["H", 0.5, 0.3333, 0.2577], ["H", 0.6667, 0.6667, 0.2577], ["H", 0.8333, 0.0, 0.2577], ["H", 0.6667, 0.1667, 0.2577], ["H", 0.8333, 0.5, 0.2577], ["H", 0.0, 0.8333, 0.2577], ["H", 0.0, 0.3333, 0.2577], ["O", 0.6813, 0.6562, 0.6793], ["Ti", 0.6768, 0.9383, 0.8282], ["O", 0.8743, 0.2033, 0.637], ["Ti", 0.8302, 0.8496, 0.6599], ["O", 0.0198, 0.9984, 0.7342], ["Si", 0.0671, 0.74, 0.6671], ["O", 0.2015, 0.3257, 0.8557], ["O", 0.033, 0.8607, 0.6822], ["O", 0.1651, 0.6492, 0.9194], ["O", 0.3108, 0.852, 0.7894], ["O", 0.2329, 0.6021, 0.7171], ["O", 0.6901, 0.4434, 0.757], ["Ti", 0.154, 0.9941, 0.7113], ["O", 0.5456, 0.8355, 0.7998], ["O", 0.1132, 0.7914, 0.6333], ["O", 0.9294, 0.4976, 0.8831], ["Ti", 0.5255, 0.0532, 0.8887], ["Ti", 0.5007, 0.6181, 0.6672], ["O", 0.198, 0.5561, 0.872], ["O", 0.4165, 0.21, 0.8186], ["O", 0.3396, 0.6501, 0.9637], ["O", 0.8299, 0.9385, 0.6925], ["N", 0.8082, 0.8412, 0.9114], ["O", 0.5814, 0.03, 0.8445], ["O", 0.2981, 0.3463, 0.7885], ["O", 0.059, 0.362, 0.6847], ["O", 0.0214, 0.3636, 0.9155], ["O", 0.4867, 0.5778, 0.8536], ["Si", 0.4823, 0.1618, 0.9518], ["O", 0.3201, 0.4617, 0.9154], ["O", 0.3447, 0.1907, 0.6359], ["N", 0.2796, 0.9309, 0.7257], ["O", 0.5761, 0.144, 0.768], ["O", 0.2793, 0.1015, 0.7708], ["O", 0.4882, 0.1442, 0.9176], ["Si", 0.1279, 0.1544, 0.8527], ["O", 0.9655, 0.067, 0.8669], ["O", 0.4853, 0.5135, 0.9637], ["O", 0.8187, 0.678, 0.6342], ["Ti", 0.7444, 0.1052, 0.7696], ["O", 0.4889, 0.8046, 0.6829], ["Si", 0.665, 0.8631, 0.9253], ["Ti", 0.3819, 0.3054, 0.6695], ["O", 0.7282, 0.5615, 0.8526], ["O", 0.305, 0.5951, 0.7787], ["O", 0.2573, 0.1676, 0.6939], ["O", 0.097, 0.1728, 0.9264], ["Ti", 0.7307, 0.5112, 0.6635], ["O", 0.7641, 0.7665, 0.7413], ["Si", 0.2813, 0.1951, 0.7995], ["Ti", 0.7434, 0.4592, 0.8817], ["Si", 0.7071, 0.3252, 0.7741], ["O", 0.1939, 0.3702, 0.738], ["O", 0.1749, 0.8196, 0.9658], ["Ti", 0.3359, 0.7917, 0.7107], ["O", 0.1584, 0.331, 0.6345], ["O", 0.5207, 0.7073, 0.9205], ["O", 0.7166, 0.3327, 0.8095], ["Si", 0.8826, 0.8925, 0.8757], ["O", 0.0289, 0.9931, 0.966], ["N", 0.617, 0.2582, 0.8714], ["N", 0.3492, 0.4675, 0.6852], ["O", 0.7887, 0.0301, 0.7401], ["Si", 0.8171, 0.6968, 0.9288], ["N", 0.7452, 0.8258, 0.8494], ["O", 0.6786, 0.8734, 0.9615], ["N", 0.6571, 0.8375, 0.6378], ["O", 0.7055, 0.5431, 0.9132], ["O", 0.8003, 0.6834, 0.9643], ["Si", 0.0756, 0.5138, 0.897], ["O", 0.9204, 0.5859, 0.6751], ["Si", 0.3998, 0.7692, 0.7797], ["O", 0.4997, 0.4992, 0.6357], ["O", 0.3265, 0.9358, 0.879], ["Si", 0.025, 0.3432, 0.6499], ["Si", 0.1626, 0.0828, 0.9433], ["O", 0.6277, 0.3075, 0.964], ["Ti", 0.3671, 0.9972, 0.7622], ["N", 0.6457, 0.6271, 0.8016], ["Si", 0.1895, 0.9619, 0.8849], ["Si", 0.3169, 0.4609, 0.7637], ["Ti", 0.6535, 0.5997, 0.7644], ["Si", 0.8468, 0.925, 0.7282], ["O", 0.4717, 0.532, 0.7478], ["O", 0.0191, 0.8575, 0.8731], ["O", 0.5625, 0.368, 0.6821], ["Ti", 0.5739, 0.2049, 0.8337], ["O", 0.1645, 0.3582, 0.9661], ["O", 0.6979, 0.3758, 0.6347], ["O", 0.4532, 0.8461, 0.7471], ["O", 0.9705, 0.9799, 0.6347], ["O", 0.8386, 0.2977, 0.7631], ["O", 0.2185, 0.7652, 0.679], ["Si", 0.4083, 0.5762, 0.9415], ["Si", 0.6481, 0.6435, 0.8379], ["O", 0.4899, 0.0224, 0.9652], ["O", 0.8863, 0.1897, 0.9617], ["Si", 0.2043, 0.444, 0.7063], ["O", 0.1316, 0.115, 0.8182], ["N", 0.3264, 0.1637, 0.9625], ["Ti", 0.3216, 0.4883, 0.8751], ["O", 0.0001, 0.5346, 0.9647], ["O", 0.8085, 0.0767, 0.8041], ["O", 0.6353, 0.9794, 0.9072], ["O", 0.9746, 0.7141, 0.9252], ["O", 0.1808, 0.9833, 0.9196], ["Si", 0.0374, 0.2715, 0.9416], ["O", 0.2374, 0.1159, 0.8696], ["Si", 0.081, 0.6822, 0.9446], ["O", 0.499, 0.9864, 0.6358], ["O", 0.027, 0.4845, 0.6347], ["O", 0.3729, 0.6919, 0.635], ["Si", 0.5083, 0.8505, 0.6485]]}, "structure_after_r2scan": {"lattice_angstrom": [[9.228, 5.328, 0.0], [-9.228, 5.328, 0.0], [0.0, 0.0, 45.69]], "sites_fractional": [["Si", 0.006, 0.4977, 0.5992], ["Si", 0.1595, 0.8256, 0.6], ["Si", 0.9981, 0.9971, 0.5999], ["Si", 0.1673, 0.331, 0.5984], ["Si", 0.3392, 0.6676, 0.5989], ["Si", 0.3357, 0.1689, 0.6015], ["Si", 0.5014, 0.4982, 0.599], ["Si", 0.6684, 0.834, 0.5992], ["Si", 0.5001, 0.9995, 0.6], ["Si", 0.6728, 0.3393, 0.6], ["Si", 0.8339, 0.6678, 0.5985], ["Si", 0.8398, 0.1708, 0.6009], ["C", 0.1709, 0.6659, 0.5862], ["C", 0.3312, 0.9978, 0.5882], ["C", 0.1676, 0.1643, 0.5867], ["C", 0.3348, 0.4991, 0.586], ["C", 0.5024, 0.8353, 0.5852], ["C", 0.5027, 0.3328, 0.5861], ["C", 0.6665, 0.6664, 0.5855], ["C", 0.8341, 0.0021, 0.5864], ["C", 0.6689, 0.1679, 0.588], ["C", 0.8401, 0.5032, 0.586], ["C", 0.9998, 0.8333, 0.5853], ["C", 0.0018, 0.3321, 0.5846], ["Si", 0.1674, 0.6663, 0.5447], ["Si", 0.3326, 0.9995, 0.5455], ["Si", 0.1666, 0.1657, 0.545], ["Si", 0.3334, 0.4999, 0.5445], ["Si", 0.5005, 0.8338, 0.5443], ["Si", 0.5004, 0.3331, 0.5449], ["Si", 0.6664, 0.6666, 0.5444], ["Si", 0.8334, 0.0007, 0.5449], ["Si", 0.6672, 0.1668, 0.5454], ["Si", 0.8348, 0.5007, 0.5447], ["Si", 0.9999, 0.8334, 0.5444], ["Si", 0.9999, 0.3327, 0.5441], ["C", 0.1667, 0.5, 0.531], ["C", 0.3333, 0.8333, 0.531], ["C", 0.1667, 1.0, 0.531], ["C", 0.3333, 0.3333, 0.531], ["C", 0.5, 0.6667, 0.531], ["C", 0.5, 0.1667, 0.531], ["C", 0.6667, 0.5, 0.531], ["C", 0.8333, 0.8333, 0.531], ["C", 0.6667, 1.0, 0.531], ["C", 0.8333, 0.3333, 0.531], ["C", 0.0, 0.6667, 0.531], ["C", 0.0, 0.1667, 0.531], ["Si", 0.1667, 0.5, 0.4896], ["Si", 0.3333, 0.8333, 0.4896], ["Si", 0.1667, 1.0, 0.4896], ["Si", 0.3333, 0.3333, 0.4896], ["Si", 0.5, 0.6667, 0.4896], ["Si", 0.5, 0.1667, 0.4896], ["Si", 0.6667, 0.5, 0.4896], ["Si", 0.8333, 0.8333, 0.4896], ["Si", 0.6667, 1.0, 0.4896], ["Si", 0.8333, 0.3333, 0.4896], ["Si", 0.0, 0.6667, 0.4896], ["Si", 0.0, 0.1667, 0.4896], ["C", 0.1667, 0.6667, 0.4758], ["C", 0.3333, 0.0, 0.4758], ["C", 0.1667, 0.1667, 0.4758], ["C", 0.3333, 0.5, 0.4758], ["C", 0.5, 0.8333, 0.4758], ["C", 0.5, 0.3333, 0.4758], ["C", 0.6667, 0.6667, 0.4758], ["C", 0.8333, 0.0, 0.4758], ["C", 0.6667, 0.1667, 0.4758], ["C", 0.8333, 0.5, 0.4758], ["C", 0.0, 0.8333, 0.4758], ["C", 0.0, 0.3333, 0.4758], ["Si", 0.1667, 0.6667, 0.4345], ["Si", 0.3333, 0.0, 0.4345], ["Si", 0.1667, 0.1667, 0.4345], ["Si", 0.3333, 0.5, 0.4345], ["Si", 0.5, 0.8333, 0.4345], ["Si", 0.5, 0.3333, 0.4345], ["Si", 0.6667, 0.6667, 0.4345], ["Si", 0.8333, 0.0, 0.4345], ["Si", 0.6667, 0.1667, 0.4345], ["Si", 0.8333, 0.5, 0.4345], ["Si", 0.0, 0.8333, 0.4345], ["Si", 0.0, 0.3333, 0.4345], ["C", 1.0, 0.5, 0.4208], ["C", 0.1667, 0.8333, 0.4208], ["C", 0.0, 0.0, 0.4208], ["C", 0.1667, 0.3333, 0.4208], ["C", 0.3333, 0.6667, 0.4208], ["C", 0.3333, 0.1667, 0.4208], ["C", 0.5, 0.5, 0.4208], ["C", 0.6667, 0.8333, 0.4208], ["C", 0.5, 1.0, 0.4208], ["C", 0.6667, 0.3333, 0.4208], ["C", 0.8333, 0.6667, 0.4208], ["C", 0.8333, 0.1667, 0.4208], ["Si", 1.0, 0.5, 0.3794], ["Si", 0.1667, 0.8333, 0.3794], ["Si", 0.0, 0.0, 0.3794], ["Si", 0.1667, 0.3333, 0.3794], ["Si", 0.3333, 0.6667, 0.3794], ["Si", 0.3333, 0.1667, 0.3794], ["Si", 0.5, 0.5, 0.3794], ["Si", 0.6667, 0.8333, 0.3794], ["Si", 0.5, 1.0, 0.3794], ["Si", 0.6667, 0.3333, 0.3794], ["Si", 0.8333, 0.6667, 0.3794], ["Si", 0.8333, 0.1667, 0.3794], ["C", 0.1667, 0.6667, 0.3656], ["C", 0.3333, 0.0, 0.3656], ["C", 0.1667, 0.1667, 0.3656], ["C", 0.3333, 0.5, 0.3656], ["C", 0.5, 0.8333, 0.3656], ["C", 0.5, 0.3333, 0.3656], ["C", 0.6667, 0.6667, 0.3656], ["C", 0.8333, 0.0, 0.3656], ["C", 0.6667, 0.1667, 0.3656], ["C", 0.8333, 0.5, 0.3656], ["C", 0.0, 0.8333, 0.3656], ["C", 0.0, 0.3333, 0.3656], ["H", 0.1667, 0.6667, 0.3421], ["H", 0.3333, 0.0, 0.3421], ["H", 0.1667, 0.1667, 0.3421], ["H", 0.3333, 0.5, 0.3421], ["H", 0.5, 0.8333, 0.3421], ["H", 0.5, 0.3333, 0.3421], ["H", 0.6667, 0.6667, 0.3421], ["H", 0.8333, 0.0, 0.3421], ["H", 0.6667, 0.1667, 0.3421], ["H", 0.8333, 0.5, 0.3421], ["H", 0.0, 0.8333, 0.3421], ["H", 0.0, 0.3333, 0.3421], ["Si", 0.9981, 0.5043, 0.0007], ["Si", 0.1672, 0.8296, 0.0014], ["Si", 0.0025, 0.996, 0.0013], ["Si", 0.165, 0.3375, 0.0019], ["Si", 0.3329, 0.6619, 0.9997], ["Si", 0.3275, 0.1667, 0.0006], ["Si", 0.4959, 0.5005, 1.0], ["Si", 0.6677, 0.8395, 0.9977], ["Si", 0.4972, 0.0009, 0.0006], ["Si", 0.6601, 0.3289, 0.9996], ["Si", 0.8238, 0.6662, 0.9994], ["Si", 0.8428, 0.1703, 0.9979], ["C", 0.1683, 0.6647, 0.0146], ["C", 0.3304, 0.0002, 0.0146], ["C", 0.1637, 0.1681, 0.0143], ["C", 0.3324, 0.4992, 0.015], ["C", 0.4988, 0.8338, 0.0123], ["C", 0.4971, 0.3338, 0.0137], ["C", 0.6619, 0.6698, 0.0132], ["C", 0.8355, 0.0009, 0.0125], ["C", 0.6707, 0.1663, 0.0126], ["C", 0.8269, 0.499, 0.0125], ["C", 0.997, 0.8271, 0.014], ["C", 0.9982, 0.3371, 0.0141], ["Si", 0.1674, 0.666, 0.0554], ["Si", 0.3326, 0.9999, 0.0553], ["Si", 0.1665, 0.1671, 0.0554], ["Si", 0.3333, 0.4999, 0.0555], ["Si", 0.4998, 0.8331, 0.0544], ["Si", 0.4994, 0.3336, 0.0549], ["Si", 0.6656, 0.6676, 0.0546], ["Si", 0.8333, 0.0001, 0.0545], ["Si", 0.6684, 0.1668, 0.0544], ["Si", 0.8316, 0.4996, 0.0546], ["Si", 0.999, 0.8315, 0.0551], ["Si", 0.9991, 0.3339, 0.0552], ["C", 0.1667, 0.5, 0.0688], ["C", 0.3333, 0.8333, 0.0688], ["C", 0.1667, 1.0, 0.0688], ["C", 0.3333, 0.3333, 0.0688], ["C", 0.5, 0.6667, 0.0688], ["C", 0.5, 0.1667, 0.0688], ["C", 0.6667, 0.5, 0.0688], ["C", 0.8333, 0.8333, 0.0688], ["C", 0.6667, 1.0, 0.0688], ["C", 0.8333, 0.3333, 0.0688], ["C", 0.0, 0.6667, 0.0688], ["C", 0.0, 0.1667, 0.0688], ["Si", 0.1667, 0.5, 0.1102], ["Si", 0.3333, 0.8333, 0.1102], ["Si", 0.1667, 1.0, 0.1102], ["Si", 0.3333, 0.3333, 0.1102], ["Si", 0.5, 0.6667, 0.1102], ["Si", 0.5, 0.1667, 0.1102], ["Si", 0.6667, 0.5, 0.1102], ["Si", 0.8333, 0.8333, 0.1102], ["Si", 0.6667, 1.0, 0.1102], ["Si", 0.8333, 0.3333, 0.1102], ["Si", 0.0, 0.6667, 0.1102], ["Si", 0.0, 0.1667, 0.1102], ["C", 0.1667, 0.6667, 0.124], ["C", 0.3333, 0.0, 0.124], ["C", 0.1667, 0.1667, 0.124], ["C", 0.3333, 0.5, 0.124], ["C", 0.5, 0.8333, 0.124], ["C", 0.5, 0.3333, 0.124], ["C", 0.6667, 0.6667, 0.124], ["C", 0.8333, 0.0, 0.124], ["C", 0.6667, 0.1667, 0.124], ["C", 0.8333, 0.5, 0.124], ["C", 0.0, 0.8333, 0.124], ["C", 0.0, 0.3333, 0.124], ["Si", 0.1667, 0.6667, 0.1653], ["Si", 0.3333, 0.0, 0.1653], ["Si", 0.1667, 0.1667, 0.1653], ["Si", 0.3333, 0.5, 0.1653], ["Si", 0.5, 0.8333, 0.1653], ["Si", 0.5, 0.3333, 0.1653], ["Si", 0.6667, 0.6667, 0.1653], ["Si", 0.8333, 0.0, 0.1653], ["Si", 0.6667, 0.1667, 0.1653], ["Si", 0.8333, 0.5, 0.1653], ["Si", 0.0, 0.8333, 0.1653], ["Si", 0.0, 0.3333, 0.1653], ["C", 1.0, 0.5, 0.179], ["C", 0.1667, 0.8333, 0.179], ["C", 0.0, 0.0, 0.179], ["C", 0.1667, 0.3333, 0.179], ["C", 0.3333, 0.6667, 0.179], ["C", 0.3333, 0.1667, 0.179], ["C", 0.5, 0.5, 0.179], ["C", 0.6667, 0.8333, 0.179], ["C", 0.5, 1.0, 0.179], ["C", 0.6667, 0.3333, 0.179], ["C", 0.8333, 0.6667, 0.179], ["C", 0.8333, 0.1667, 0.179], ["Si", 1.0, 0.5, 0.2204], ["Si", 0.1667, 0.8333, 0.2204], ["Si", 0.0, 0.0, 0.2204], ["Si", 0.1667, 0.3333, 0.2204], ["Si", 0.3333, 0.6667, 0.2204], ["Si", 0.3333, 0.1667, 0.2204], ["Si", 0.5, 0.5, 0.2204], ["Si", 0.6667, 0.8333, 0.2204], ["Si", 0.5, 1.0, 0.2204], ["Si", 0.6667, 0.3333, 0.2204], ["Si", 0.8333, 0.6667, 0.2204], ["Si", 0.8333, 0.1667, 0.2204], ["C", 0.1667, 0.6667, 0.2342], ["C", 0.3333, 0.0, 0.2342], ["C", 0.1667, 0.1667, 0.2342], ["C", 0.3333, 0.5, 0.2342], ["C", 0.5, 0.8333, 0.2342], ["C", 0.5, 0.3333, 0.2342], ["C", 0.6667, 0.6667, 0.2342], ["C", 0.8333, 0.0, 0.2342], ["C", 0.6667, 0.1667, 0.2342], ["C", 0.8333, 0.5, 0.2342], ["C", 0.0, 0.8333, 0.2342], ["C", 0.0, 0.3333, 0.2342], ["H", 0.1667, 0.6667, 0.2577], ["H", 0.3333, 0.0, 0.2577], ["H", 0.1667, 0.1667, 0.2577], ["H", 0.3333, 0.5, 0.2577], ["H", 0.5, 0.8333, 0.2577], ["H", 0.5, 0.3333, 0.2577], ["H", 0.6667, 0.6667, 0.2577], ["H", 0.8333, 0.0, 0.2577], ["H", 0.6667, 0.1667, 0.2577], ["H", 0.8333, 0.5, 0.2577], ["H", 0.0, 0.8333, 0.2577], ["H", 0.0, 0.3333, 0.2577], ["O", 0.673, 0.6424, 0.6783], ["Ti", 0.6368, 0.8858, 0.8312], ["O", 0.8712, 0.1981, 0.6369], ["Ti", 0.8265, 0.8384, 0.6586], ["O", 0.0149, 0.9637, 0.7362], ["Si", 0.0707, 0.7285, 0.6675], ["O", 0.1771, 0.3042, 0.858], ["O", 0.0491, 0.8541, 0.6834], ["O", 0.1664, 0.6419, 0.9195], ["O", 0.2626, 0.7831, 0.7912], ["O", 0.2345, 0.5794, 0.7194], ["O", 0.6591, 0.3852, 0.7585], ["Ti", 0.1581, 0.9735, 0.714], ["O", 0.4788, 0.7537, 0.8116], ["O", 0.1192, 0.7873, 0.6343], ["O", 0.9332, 0.4872, 0.8824], ["Ti", 0.5192, 0.036, 0.8898], ["Ti", 0.4928, 0.6029, 0.6666], ["O", 0.2074, 0.5499, 0.8728], ["O", 0.4026, 0.1761, 0.8199], ["O", 0.3368, 0.6418, 0.964], ["O", 0.8351, 0.9093, 0.6935], ["N", 0.8015, 0.8219, 0.912], ["O", 0.5636, 0.9982, 0.8471], ["O", 0.2934, 0.3068, 0.7864], ["O", 0.0546, 0.3524, 0.6845], ["O", 0.0221, 0.3579, 0.916], ["O", 0.48, 0.5357, 0.8537], ["Si", 0.4806, 0.157, 0.9514], ["O", 0.3173, 0.448, 0.9162], ["O", 0.3425, 0.1836, 0.6369], ["N", 0.2711, 0.8926, 0.7281], ["O", 0.5263, 0.0892, 0.7736], ["O", 0.2409, 0.0431, 0.7748], ["O", 0.4882, 0.1405, 0.9172], ["Si", 0.1116, 0.1341, 0.8543], ["O", 0.948, 0.0411, 0.8676], ["O", 0.4826, 0.5057, 0.9642], ["O", 0.8201, 0.6728, 0.6344], ["Ti", 0.6697, 0.0093, 0.7654], ["O", 0.4899, 0.7949, 0.6834], ["Si", 0.6624, 0.8493, 0.9259], ["Ti", 0.383, 0.2863, 0.6722], ["O", 0.7266, 0.5327, 0.8511], ["O", 0.2797, 0.5443, 0.7782], ["O", 0.2779, 0.1509, 0.6985], ["O", 0.0922, 0.1634, 0.9267], ["Ti", 0.7297, 0.5029, 0.6637], ["O", 0.775, 0.7082, 0.7387], ["Si", 0.2654, 0.1582, 0.8011], ["Ti", 0.7436, 0.4381, 0.8813], ["Si", 0.675, 0.2612, 0.7738], ["O", 0.1859, 0.3366, 0.7361], ["O", 0.1726, 0.8113, 0.9659], ["Ti", 0.3306, 0.7671, 0.7111], ["O", 0.1557, 0.329, 0.6343], ["O", 0.5164, 0.6953, 0.921], ["O", 0.7124, 0.2866, 0.8085], ["Si", 0.8712, 0.8673, 0.8759], ["O", 0.0277, 0.9868, 0.9665], ["N", 0.6178, 0.2364, 0.8705], ["N", 0.345, 0.4464, 0.6848], ["O", 0.7557, 0.9456, 0.7421], ["Si", 0.812, 0.6781, 0.9288], ["N", 0.7308, 0.7915, 0.8502], ["O", 0.6774, 0.8642, 0.9619], ["N", 0.658, 0.8332, 0.6378], ["O", 0.7056, 0.524, 0.9124], ["O", 0.7944, 0.6673, 0.9643], ["Si", 0.0798, 0.507, 0.8969], ["O", 0.919, 0.5792, 0.6756], ["Si", 0.3672, 0.7148, 0.7846], ["O", 0.4994, 0.4937, 0.6351], ["O", 0.3196, 0.9222, 0.8804], ["Si", 0.0215, 0.338, 0.6497], ["Si", 0.1596, 0.0746, 0.9434], ["O", 0.625, 0.3017, 0.9642], ["Ti", 0.33, 0.942, 0.7676], ["N", 0.6402, 0.5973, 0.8005], ["Si", 0.1813, 0.9467, 0.8857], ["Si", 0.3072, 0.4222, 0.7624], ["Ti", 0.6445, 0.5548, 0.7637], ["Si", 0.8425, 0.8721, 0.7287], ["O", 0.4645, 0.5032, 0.7475], ["O", 0.0119, 0.8384, 0.8737], ["O", 0.5674, 0.3615, 0.6834], ["Ti", 0.5663, 0.1731, 0.8334], ["O", 0.1625, 0.3509, 0.9663], ["O", 0.695, 0.3679, 0.635], ["O", 0.458, 0.8226, 0.7557], ["O", 0.9719, 0.9758, 0.6352], ["O", 0.7735, 0.2046, 0.7573], ["O", 0.2152, 0.7347, 0.6796], ["Si", 0.4036, 0.5654, 0.942], ["Si", 0.6405, 0.6105, 0.8373], ["O", 0.4883, 0.0185, 0.9653], ["O", 0.8848, 0.1847, 0.9621], ["Si", 0.1998, 0.4226, 0.706], ["O", 0.1177, 0.0946, 0.8201], ["N", 0.324, 0.1572, 0.9624], ["Ti", 0.316, 0.4647, 0.8756], ["O", 0.0008, 0.527, 0.9651], ["O", 0.7362, 0.0004, 0.8008], ["O", 0.6339, 0.9672, 0.9082], ["O", 0.9712, 0.6996, 0.9256], ["O", 0.1733, 0.9702, 0.9203], ["Si", 0.035, 0.2637, 0.942], ["O", 0.2256, 0.1013, 0.8711], ["Si", 0.081, 0.673, 0.9448], ["O", 0.4981, 0.9785, 0.6365], ["O", 0.0235, 0.4803, 0.6349], ["O", 0.3736, 0.6856, 0.6352], ["Si", 0.5092, 0.8431, 0.649]]}, "definitions": "The barrier for holes is the channel's valence edge less the insulator's, and that for electrons is the insulator's conduction edge less the channel's. By our own rule, the glass's valence edge passes over one filled level for every 20 anions, which in oxides usually puts it 0.2 to 0.7 eV under the highest, and with nitrogen can put it further. Its conduction edge passes over up to as many empty levels that are spread over fewer than ten atoms.", "run_times": ["r²SCAN and HSE06 on the channel's crystal (8 atoms): 8 s on 16 vCPUs (Intel Xeon).", "melt, quench and vibrations of the glass with PET-MAD, 6 runs (116 atoms): 1,697 to 2,317 s each on 4 vCPUs (AMD EPYC, Intel Xeon).", "r²SCAN relaxation of the glass in the DFT code, 6 runs (116 atoms): 208 to 825 s each on 16 vCPUs (AMD EPYC, Intel Xeon).", "levels of the glass in the DFT code, once with HSE06 and twice with dielectric-dependent PBE0, 6 runs (116 atoms): 332 to 835 s each on 16 vCPUs (AMD EPYC, Intel Xeon).", "melt and quench of the insulator on the channel with PET-MAD, 10 runs (281 atoms): 696 to 1,962 s each on 16 vCPUs (AMD EPYC, Intel Xeon).", "r²SCAN relaxation of the stack in the DFT code, 10 runs (377 atoms): 299 to 570 s each on 16 vCPUs (Intel Xeon)."]}